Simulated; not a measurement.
{"formula": "Y3RuO6", "space_group": "R-3", "property": "orbital make-up of the electronic states", "method": {"name": "r²SCAN, with Löwdin's projections of the states", "program": "our DFT code", "known_error": "In our tests on 61 crystals, our DFT code and VASP agreed within 0.05 eV on a centre and 1 point on a share nine times in ten, but another choice of orbitals often changes a share by 10 to 60% of itself, and typically moves a centre by 0.1 eV, or by 0.3 for an early metal's d and 0.7 for a metal's p."}, "notes": ["Our DFT code projects the states on free atoms' orbitals, made orthogonal by Löwdin's method, and our own script averages over energy, so counts and shares are approximate.", "A shell's centre is the mean energy of the middle 80% of its filled states, over all its element's atoms, and its marks are the means around their 10% and 90% points. Its count includes its share of the bonds, so a formally empty shell has one too.", "What a shell has below the lowest energy that is counted, as in the 2s bands of N, O and F, is left out, so its count can be short.", "Energies are from the valence-band top, and states are counted down to −12 eV. A shell may have gaps between its marks, so its centre is a mean and needn't be a level. Weight in a distant band can pull a mark far out, and the centre too.", "The shares of the highest filled and the lowest empty state are means over any states that are degenerate with them. Those within 0.3 eV can differ, since a flatter band nearby can outweigh that state.", "The rest of the states lies in shells that aren't named, such as most elements' outer s, or in no orbital, as between the atoms. Most metals' empty p shells aren't projected on, so their neighbours' counts and shares take in part of that weight.", "The d shell of Y is wide enough to take in part of the neighbours' states, so its weight in the filled states can be too high.", "The remaining notes are on the crystal's structure and ground state.", "r²SCAN can choose the wrong magnetic order, or give one to a crystal that really has none."], "caution": "The crystal's structure or ground state is in some doubt; see the notes after the results.", "values": {"filled_shells": {"Y 4d": {"electrons_per_atom": 1.2, "centre_eV": -4.37, "lower_mark_eV": -6.0, "upper_mark_eV": -2.0}, "Ru 4d": {"electrons_per_atom": 6.2, "centre_eV": -2.86, "lower_mark_eV": -6.0, "upper_mark_eV": -0.3}, "O 2p": {"electrons_per_atom": 4.9, "centre_eV": -3.98, "lower_mark_eV": -5.8, "upper_mark_eV": -2.4}}, "shares_within_0.3_eV_of_the_valence_band_top_percent": {"Ru 4d": 70, "O 2p": 24, "Y 4d": 3, "the rest": 3}, "shares_within_0.3_eV_of_the_conduction_band_bottom_percent": {"Ru 4d": 75, "O 2p": 19, "Y 4d": 4, "the rest": 2}, "shares_of_the_highest_filled_state_percent": {"Ru 4d": 66, "O 2p": 28, "Y 4d": 3, "the rest": 3}, "shares_of_the_lowest_empty_state_percent": {"Ru 4d": 76, "O 2p": 16, "Y 4d": 6, "the rest": 2}, "other_spins_edge_below_the_valence_band_top_eV": 0.32, "other_spins_edge_above_the_conduction_band_bottom_eV": 1.58, "top_and_bottom_have_opposite_spins": false}, "structure": {"cell": {"a": 9.752, "c": 9.482}, "sites": [["Y", "18f", 0.0478, 0.2676, 0.1671], ["Ru", "3a", 0, 0, 0], ["Ru", "3b", 0, 0, 0.5], ["O", "18f", 0.032, 0.209, 0.9034], ["O", "18f", 0.0433, 0.2003, 0.3961]], "relaxed_in": "r²SCAN", "starting_structure": "a calculated one from the Alexandria database"}, "ground_state": {"method": "r²SCAN", "program": "our DFT code", "energy_above_hull_meV_per_atom": 61, "magnetic_order": "ferromagnetic", "kind_of_order_is_decided_in_this_method": false}, "notes_on_the_results": {"notes": ["The remaining notes are on the crystal's structure and ground state.", "The magnetic order is undecided, since the lowest states are too close to rank with confidence.", "The gap depends on the order: in r²SCAN and on the same k-points, another state, with opposed spins and no net moment, has a gap that is 0.08 eV wider.", "Without a U, the gap in r²SCAN of a compound with moments on an open d shell can be several times too narrow.", "The ground state leaves out spin–orbit coupling, which is strong on Ru, and can change or remove the moments, and with them the order and any gap."]}, "run_times": {"this_property": ["Our DFT code, r²SCAN single point with density of states (20 atoms, 5×5×5 k-mesh, 9×9×9 k-mesh for the density of states, spin-polarised): 42 s on 16 vCPUs (AMD EPYC)."]}}